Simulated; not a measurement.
{"material": "amorphous SiO₂/largely crystalline HfO₂ with an oxide layer of P, at 3.6×10¹⁴ cations/cm²", "family": "thinner and thicker dipole layers between amorphous silica and largely crystalline hafnia", "design": {"dopant": "P", "codopant": null, "share": 50, "cations": 4}, "added_cations_1e14_per_cm2": {"P": 3.63}, "method": "Learned potentials made this structure. NEP89 quenched the two films, and PET-MAD relaxed them, and then, with every mass set to 25 u, melted the middle of the stack at 5000 K, held it at 3200 K for 4.5 ps, cooled it to 1400 K in 9 ps and then to 100 K, and relaxed it. r²SCAN at 500 eV (PAW, Γ point, dipole correction) then relaxed it for up to 12 steps, towards 0.12 eV/Å. Atoms tagged 0 stayed where the potentials put them, and those tagged 2 moved as one body. The undoped stacks' and crystalline oxides' values were calculated beforehand in the DFT code, with the same PAW files. A threshold shift is the vacuum step of a blank, which is the same stack with a layer of HfO₂, less this stack's. In trials with P alone, at eight cations a cell, no chain of bonds joined the silica to the hafnia in 3 of 16 cells. The shift of such a cell is that of two separate faces with the oxide between them, and not of a bonded gate stack. The blank's layer has as many cations as this one. What HSE06 adds to the blank is taken from a blank with eight. No cell was tested for whether bonds still join the silica to the hafnia.", "check_against_measurements": "At this dose the method failed its check. With La, Al and Y, mean shifts from the blank were 0.165 V off, where predicting no shift gives 0.166, though the three came out in the measured order. From the stack with no layer, which wasn't the check's zero, they were 0.05 V off. The measured values were interpolated or scaled from other doses, and the other elements and quantities are unchecked at this one. No measured shift was compared for P.", "limits": "There is no silicon channel, gate metal or fixed charge, and the layer was put at the interface by hand. The potentials have no explicit long-range electrostatics. PET-MAD's energies favour large dipoles more than r²SCAN's do, so it probably exaggerates differences between layers. The slab's free faces can set its gap. The melt's height is fixed by an assumed volume for each oxide, which the added thickness mostly repeats.", "note": "This is one small glass. Its step scatters from glass to glass by 0.6 to 1.2 V, depending on the layer, so only the mean of many is a prediction. A state's shares are as the DFT code divides it among the atoms, and another division would give other shares.", "zero_of_the_shifts": "The blank only adds HfO₂ to HfO₂, which should shift nothing, yet its vacuum step lies 0.21 ± 0.05 V from that of the stack with no layer, for an unknown cause. So the zero of these shifts is unsure by about that much, and those from the blank were mostly more negative than the measured ones.", "threshold_shift_of_all_cells_V": {"mean": -0.43, "standard_error": 0.091, "cells": 123, "mean_from_the_stack_with_no_layer": -0.207}, "r2SCAN": {"vacuum_step_hafnia_less_silica_eV": -0.922, "slab_gap_eV": 4.401, "highest_filled_state_shares": {"O": 0.95, "Si": 0.0, "Hf": 0.05, "P": 0.0}, "lowest_empty_state_shares": {"O": 0.4, "Si": 0.0, "Hf": 0.6, "P": 0.0}, "threshold_shift_V": -0.87, "largest_force_left_eV_per_angstrom": 0.102, "dopants": {"P": {"effective_coordination_number": 3.92, "oxygen_bond_angstrom": 1.541, "share_of_its_oxygens_on_Si": 0.25, "share_of_its_oxygens_on_Hf": 0.69}}, "Si_O_Si_bridges": 44, "oxygens_on_one_Si": 8, "O_O_bonds": 0}, "structure_from_the_learned_potentials": {"cell_angstrom": [10.5, 10.5, 29.0], "elements": "O Si O O O O O O O O O O O Si Si Si O O Si Si O O O O Si Si O Si Si O Si O Si O O O O Si O Si Si O O O Si O O O O O Si O O O O O O O Si O Si O Si O O Si Si Si Si O O O O Hf O O O Hf O O O Hf O O Hf O O Hf Hf O O Hf O O O O Hf O O O O Hf Hf O Hf O Hf Hf O Hf O O O Hf O O Hf O O Hf O O O Hf Hf O Hf O O O O Hf Hf O O Hf O O O O O Hf O O O P P O O P O O O O O P O O", "tags": "10011000111011110011001000001110011011000111110101101001111000011100110012112122211122112221111112212122222121121222112122112111221221122111222111111111111111", "positions_angstrom": [[8.799, 9.172, 14.271], [8.002, 7.991, 6.307], [7.133, 3.147, 7.678], [7.894, 6.598, 9.777], [1.712, 6.313, 11.191], [8.863, 3.274, 5.77], [6.727, 7.056, 5.92], [1.797, 2.548, 8.757], [0.48, 7.904, 13.136], [4.572, 5.055, 12.92], [4.016, 7.68, 12.959], [3.029, 1.208, 6.843], [10.498, 0.017, 12.807], [7.693, 9.755, 10.787], [9.501, 3.996, 12.872], [3.867, 6.266, 13.698], [7.755, 9.486, 5.645], [6.931, 1.698, 5.421], [4.837, 4.336, 11.501], [4.189, 9.272, 12.81], [6.109, 5.636, 8.053], [7.339, 0.576, 7.781], [0.716, 4.247, 10.022], [2.779, 5.827, 8.658], [5.842, 5.8, 6.466], [6.678, 1.872, 8.548], [9.803, 2.257, 8.226], [6.895, 0.259, 6.223], [4.963, 9.209, 9.755], [2.251, 6.019, 13.771], [1.055, 6.434, 12.709], [10.271, 7.116, 8.438], [10.006, 3.238, 6.907], [0.151, 1.623, 10.654], [5.699, 2.955, 11.78], [5.298, 10.439, 6.225], [5.832, 5.255, 10.619], [7.222, 2.431, 11.501], [10.113, 4.796, 7.353], [2.876, 5.554, 7.059], [8.895, 7.682, 9.096], [7.298, 2.261, 9.923], [7.727, 0.769, 11.72], [6.394, 9.996, 9.856], [10.379, 9.245, 13.891], [10.487, 2.743, 12.956], [8.03, 8.326, 7.892], [3.387, 4.262, 10.727], [1.516, 6.285, 6.474], [5.456, 9.736, 13.681], [0.545, 1.427, 12.224], [4.183, 9.732, 8.39], [7.351, 8.876, 12.056], [0.881, 2.665, 6.258], [4.234, 6.1, 6.335], [8.982, 9.039, 10.066], [7.397, 3.119, 16.111], [4.209, 9.519, 11.178], [2.145, 5.15, 10.093], [3.01, 3.944, 6.865], [10.464, 6.344, 7.014], [6.355, 4.455, 5.651], [4.367, 0.51, 7.428], [10.285, 5.391, 12.737], [8.336, 3.577, 11.812], [6.291, 6.312, 9.508], [2.219, 2.569, 7.177], [7.271, 3.165, 6.065], [0.38, 2.697, 9.466], [5.346, 7.639, 9.61], [9.401, 7.14, 6.008], [5.075, 1.674, 8.331], [4.002, 7.279, 19.885], [9.153, 10.044, 23.151], [5.114, 6.662, 17.606], [0.344, 7.007, 19.88], [5.652, 8.581, 21.758], [9.248, 0.507, 19.52], [2.152, 0.804, 21.571], [2.153, 3.329, 21.759], [7.403, 0.838, 23.527], [9.067, 5.818, 19.404], [0.363, 1.803, 20.034], [2.116, 7.526, 18.064], [7.402, 7.462, 22.048], [3.901, 6.088, 23.519], [0.522, 9.61, 15.329], [5.616, 0.586, 19.436], [2.153, 10.046, 23.152], [3.904, 8.896, 23.579], [9.151, 0.798, 21.568], [3.843, 8.558, 18.263], [7.509, 9.923, 19.643], [7.413, 1.814, 13.939], [1.56, 10.367, 17.743], [7.362, 7.158, 19.758], [0.448, 0.848, 16.338], [3.903, 0.838, 23.522], [2.153, 8.579, 21.76], [9.163, 1.618, 17.865], [5.653, 6.055, 21.566], [2.229, 5.89, 19.383], [3.902, 2.213, 22.052], [9.152, 3.324, 21.763], [5.653, 4.798, 23.148], [7.4, 3.648, 23.578], [3.901, 7.464, 22.049], [7.32, 10.203, 13.549], [7.402, 8.896, 23.574], [7.603, 2.839, 18.122], [3.85, 1.949, 19.928], [0.404, 3.645, 23.578], [3.654, 10.064, 19.475], [5.654, 10.047, 23.151], [9.154, 8.575, 21.76], [0.4, 6.086, 23.528], [7.568, 8.55, 18.136], [3.88, 4.752, 19.388], [9.156, 6.048, 21.567], [2.126, 0.992, 19.471], [2.147, 6.052, 21.569], [3.903, 3.648, 23.577], [1.16, 2.575, 17.725], [0.348, 8.5, 18.353], [0.402, 7.459, 22.053], [6.694, 7.824, 16.142], [5.518, 5.743, 19.478], [0.334, 9.706, 19.871], [0.403, 8.895, 23.579], [7.402, 6.089, 23.519], [9.243, 9.636, 17.716], [2.152, 4.796, 23.151], [7.401, 2.211, 22.053], [0.756, 4.368, 19.689], [5.948, 1.783, 17.961], [0.403, 2.21, 22.052], [5.652, 3.33, 21.757], [7.509, 1.956, 19.978], [9.448, 1.807, 15.311], [5.7, 9.38, 18.159], [5.655, 0.804, 21.57], [9.153, 4.796, 23.151], [0.4, 0.836, 23.523], [9.2, 7.147, 17.959], [7.236, 4.691, 19.046], [2.868, 1.136, 13.83], [5.25, 7.348, 16.174], [1.844, 1.365, 14.977], [8.705, 3.996, 14.301], [0.632, 3.954, 18.171], [9.594, 4.229, 17.982], [2.934, 10.056, 13.532], [4.8, 6.32, 15.09], [4.176, 8.434, 16.196], [4.159, 1.79, 13.995], [8.227, 2.651, 14.952], [1.494, 5.06, 17.553], [2.146, 1.568, 12.467]]}, "structure_after_r2SCAN": {"cell_angstrom": [10.5, 10.5, 29.0], "elements": "O Si O O O O O O O O O O O Si Si Si O O Si Si O O O O Si Si O Si Si O Si O Si O O O O Si O Si Si O O O Si O O O O O Si O O O O O O O Si O Si O Si O O Si Si Si Si O O O O Hf O O O Hf O O O Hf O O Hf O O Hf Hf O O Hf O O O O Hf O O O O Hf Hf O Hf O Hf Hf O Hf O O O Hf O O Hf O O Hf O O O Hf Hf O Hf O O O O Hf Hf O O Hf O O O O O Hf O O O P P O O P O O O O O P O O", "tags": "10011000111011110011001000001110011011000111110101101001111000011100110012112122211122112221111112212122222121121222112122112111221221122111222111111111111111", "positions_angstrom": [[8.727, 8.964, 14.14], [8.002, 7.991, 6.307], [7.133, 3.147, 7.678], [7.892, 6.592, 9.773], [1.723, 6.174, 11.204], [8.863, 3.274, 5.77], [6.727, 7.056, 5.92], [1.797, 2.548, 8.757], [0.419, 7.719, 13.025], [4.467, 4.836, 12.838], [3.99, 7.439, 12.962], [3.029, 1.208, 6.843], [10.454, -0.158, 12.721], [7.649, 9.705, 10.746], [9.484, 3.799, 12.962], [3.788, 6.014, 13.672], [7.755, 9.486, 5.645], [6.931, 1.698, 5.421], [4.821, 4.212, 11.409], [4.178, 9.03, 12.817], [6.109, 5.636, 8.053], [7.339, 0.576, 7.781], [0.692, 4.208, 10.004], [2.779, 5.827, 8.658], [5.842, 5.8, 6.466], [6.678, 1.872, 8.548], [9.803, 2.257, 8.226], [6.895, 0.259, 6.223], [4.951, 9.155, 9.745], [2.172, 5.818, 13.776], [1.009, 6.243, 12.691], [10.271, 7.116, 8.438], [10.006, 3.238, 6.907], [0.178, 1.565, 10.643], [5.674, 2.83, 11.697], [5.298, 10.439, 6.225], [5.829, 5.196, 10.609], [7.211, 2.318, 11.493], [10.113, 4.796, 7.353], [2.876, 5.554, 7.059], [8.895, 7.682, 9.096], [7.356, 2.215, 9.91], [7.69, 0.663, 11.7], [6.363, 9.976, 9.809], [10.307, 9.046, 13.771], [10.483, 2.552, 13.002], [8.03, 8.326, 7.892], [3.397, 4.14, 10.594], [1.516, 6.285, 6.474], [5.424, 9.45, 13.742], [0.536, 1.267, 12.209], [4.183, 9.732, 8.39], [7.236, 8.774, 11.958], [0.881, 2.665, 6.258], [4.234, 6.1, 6.335], [8.976, 9.034, 10.062], [7.303, 2.771, 16.147], [4.223, 9.367, 11.2], [2.147, 5.07, 10.055], [3.01, 3.944, 6.865], [10.464, 6.344, 7.014], [6.355, 4.455, 5.651], [4.367, 0.51, 7.428], [10.248, 5.196, 12.766], [8.316, 3.436, 11.892], [6.295, 6.278, 9.518], [2.219, 2.569, 7.177], [7.271, 3.165, 6.065], [0.375, 2.658, 9.467], [5.342, 7.594, 9.583], [9.401, 7.14, 6.008], [5.075, 1.674, 8.331], [3.749, 6.658, 19.924], [8.887, 9.398, 23.196], [4.919, 6.099, 17.625], [0.088, 6.422, 19.932], [5.387, 7.935, 21.802], [8.99, -0.077, 19.535], [1.887, 0.158, 21.616], [1.888, 2.683, 21.804], [7.138, 0.192, 23.571], [8.798, 5.203, 19.463], [0.097, 1.219, 20.056], [1.865, 6.979, 18.115], [7.136, 6.816, 22.092], [3.636, 5.442, 23.563], [0.436, 9.341, 15.218], [5.36, 0.01, 19.466], [1.888, 9.4, 23.197], [3.638, 8.25, 23.623], [8.885, 0.152, 21.612], [3.615, 7.958, 18.317], [7.26, 9.321, 19.734], [7.392, 1.617, 13.925], [1.281, 9.863, 17.744], [7.093, 6.527, 19.833], [0.418, 0.503, 16.309], [3.638, 0.192, 23.567], [1.888, 7.933, 21.805], [8.885, 1.028, 17.866], [5.388, 5.409, 21.61], [1.98, 5.323, 19.432], [3.637, 1.567, 22.096], [8.887, 2.678, 21.807], [5.387, 4.152, 23.192], [7.134, 3.002, 23.622], [3.636, 6.818, 22.094], [7.242, 10.023, 13.508], [7.136, 8.25, 23.619], [7.339, 2.238, 18.132], [3.599, 1.32, 19.965], [0.138, 2.999, 23.622], [3.373, 9.442, 19.517], [5.388, 9.401, 23.196], [8.889, 7.929, 21.804], [0.134, 5.44, 23.572], [7.311, 7.945, 18.246], [3.614, 4.16, 19.382], [8.891, 5.402, 21.611], [1.854, 0.356, 19.528], [1.882, 5.406, 21.613], [3.638, 3.002, 23.622], [0.936, 2.072, 17.755], [0.085, 7.912, 18.413], [0.137, 6.813, 22.097], [6.528, 7.316, 16.234], [5.262, 5.12, 19.521], [0.13, 9.145, 19.9], [0.138, 8.249, 23.623], [7.137, 5.443, 23.563], [8.964, 9.016, 17.826], [1.887, 4.15, 23.195], [7.136, 1.565, 22.097], [0.504, 3.794, 19.749], [5.724, 1.15, 17.933], [0.138, 1.564, 22.096], [5.387, 2.684, 21.801], [7.242, 1.355, 20.0], [9.399, 1.519, 15.345], [5.454, 8.8, 18.258], [5.39, 0.158, 21.615], [8.887, 4.15, 23.196], [0.135, 0.19, 23.567], [8.94, 6.536, 18.042], [6.974, 4.074, 19.098], [2.859, 0.874, 13.828], [5.088, 6.849, 16.231], [1.85, 1.076, 14.99], [8.711, 3.746, 14.411], [0.374, 3.418, 18.233], [9.342, 3.647, 18.042], [2.902, 9.802, 13.512], [4.694, 5.897, 15.067], [3.995, 7.914, 16.253], [4.165, 1.502, 13.978], [8.19, 2.385, 14.999], [1.204, 4.543, 17.61], [2.134, 1.349, 12.482]]}, "run_times": ["melt and quench of 2 cells with the learned potential PET-MAD, 64 runs (158 atoms): 2,179 to 6,415 s each on 4 vCPUs (AMD EPYC, Intel Xeon).", "r²SCAN relaxation, 128 runs (158 atoms): 103 to 735 s each on 16 vCPUs (AMD EPYC, Intel Xeon).", "HSE06 single point, 4 runs (158 atoms): 361 to 470 s each on 16 vCPUs (AMD EPYC)."]}